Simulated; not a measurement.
{"formula": "NbCr2Si6", "space_group": "C222", "property": "orbital make-up of the electronic states", "method": {"name": "r²SCAN, with Löwdin's projections of the states", "program": "our DFT code", "known_error": "In our tests on 61 crystals, our DFT code and VASP agreed within 0.05 eV on a centre and 1 point on a share nine times in ten, but another choice of orbitals often changes a share by 10 to 60% of itself, and typically moves a centre by 0.1 eV, or by 0.3 for an early metal's d and 0.7 for a metal's p."}, "notes": ["Our DFT code projects the states on free atoms' orbitals, made orthogonal by Löwdin's method, and our own script averages over energy, so counts and shares are approximate.", "A shell's centre is the mean energy of the middle 80% of its filled states, over all its element's atoms, and its marks are the means around their 10% and 90% points. Its count includes its share of the bonds, so a formally empty shell has one too.", "Energies are from the Fermi level, and states are counted down to −17 eV. A shell may have gaps between its marks, so its centre is a mean and needn't be a level. Weight in a distant band can pull a mark far out, and the centre too.", "Densities of states are of both spins, and are converged to about 5%, except beside narrow peaks and in dips. Those at the Fermi level are averaged over about 0.1 eV, so beside a steep edge they take in its tail.", "The rest of the states lies in shells that aren't named, such as most elements' outer s, or in no orbital, as between the atoms. Most metals' empty p shells aren't projected on, so their neighbours' counts and shares take in part of that weight.", "The remaining notes are on the crystal's structure and ground state.", "r²SCAN puts the magnetic metals Cr, Fe and Co too low in energy beside many of their compounds, so one that has been made can seem unstable, most of all where that element is among its competing phases.", "r²SCAN can give a metal moments that are too large, or that the real one lacks, and can choose the wrong order."], "caution": "The crystal's structure or ground state is in some doubt; see the notes after the results.", "structure": {"cell": {"a": 4.58, "b": 7.823, "c": 6.392}, "sites": [["Nb", "2a", 0, 0, 0], ["Cr", "4k", 0.25, 0.25, 0.6612], ["Si", "4g", 0, 0.335, 0], ["Si", "8l", 0.24, 0.4163, 0.34]], "relaxed_in": "r²SCAN", "starting_structure": "a guess, made by putting other elements into a known structure and scaling its cell"}, "values": {"filled_shells": {"Nb 4d": {"electrons_per_atom": 4.9, "centre_eV": -3.29, "lower_mark_eV": -8.2, "upper_mark_eV": -0.9}, "Cr 3d": {"electrons_per_atom": 5.5, "centre_eV": -2.31, "lower_mark_eV": -5.8, "upper_mark_eV": -0.6}, "Si 3p": {"electrons_per_atom": 2.7, "centre_eV": -5.08, "lower_mark_eV": -10.5, "upper_mark_eV": -2.0}}, "states_at_the_fermi_level_per_eV_per_atom": 0.14, "mean_states_per_eV_per_atom_in_ranges_from_the_fermi_level": {"−1.5 to 0 eV": 0.38, "−0.3 to 0 eV": 0.16, "0 to 0.3 eV": 0.3, "0 to 1.5 eV": 0.45}, "shares_at_the_fermi_level_percent": {"Cr 3d": 66, "Nb 4d": 16, "Si 3p": 11, "the rest": 7}, "states_at_the_fermi_level_per_eV_per_atom_of_its_element": {"Nb 4d": 0.21, "Cr 3d": 0.42, "Si 3p": 0.023}}, "ground_state": {"method": "r²SCAN", "program": "our DFT code", "energy_above_hull_meV_per_atom": 87, "magnetic_order": "antiferromagnetic", "kind_of_order_is_decided_in_this_method": false}, "notes_on_the_results": {"notes": ["Within 1.5 eV of the Fermi level the density of states, per eV and atom and averaged over about 0.1 eV, is highest (0.82) at the upper end of that range. Within 1.5 eV of the Fermi level it is lowest (0.081) at +0.45 eV.", "The remaining notes are on the crystal's structure and ground state.", "The magnetic order is undecided, since the lowest states are too close to rank with confidence."]}, "run_times": {"this_property": ["Our DFT code, r²SCAN single point with density of states (18 atoms, 8×8×8 k-mesh, 15×15×15 k-mesh for the density of states, spin-polarised): 2.5 min on 16 vCPUs (AMD EPYC)."]}}